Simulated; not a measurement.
{"formula": "BaGe2", "space_group": "I4_1/amd", "property": "relaxed structure and ground state", "method": {"name": "vdW-DF2", "program": "VASP 6.6.1", "in_general": "The crystal is relaxed with density functional theory in VASP, a plane-wave PAW code, using vdW-DF2, a nonlocal van der Waals functional, with spin. DFT starts from a learned potential's guess (PET-MAD or PET-OMat) where that lies near the starting structure, and from the starting structure too where the guess goes far. A few collinear magnetic orders are tried wherever a moment survives, and the relaxation keeps the starting symmetry unless such an order lowers it. All this is at 0 K, for perfectly ordered crystals, without zero-point energy, spin–orbit coupling or a Hubbard U. VASP gives the energies, forces and stresses, and our own optimiser moves the atoms and the cell, with the stress corrected for the finite cutoff."}, "structure": {"origin_choice": 2, "cell": {"a": 4.971, "c": 15.492}, "sites": [["Ba", "4a", 0, 0.75, 0.125], ["Ge", "8e", 0, 0.25, 0.293]], "relaxed_in": "vdW-DF2", "starting_structure": "a measured one from the Crystallography Open Database", "before_relaxation": {"space_group": "I4_1/amd", "origin_choice": 2, "cell": {"a": 4.769, "c": 14.737}, "sites": [["Ba", "4a", 0, 0.75, 0.125], ["Ge", "8e", 0, 0.25, 0.2918]]}}, "values": {"volume_Å3_per_atom": 31.91, "density_g_per_cm3": 4.9, "formation_energy_eV_per_atom": -0.531, "band_gap_eV": 0.0, "magnetic_order": "none"}, "measured": ["Measured at an unlisted temperature: a = 4.769 Å and c = 14.737 Å (Zeitschrift für Naturforschung B 35, 397, 1980; COD 7221343). That crystal was made under high pressure. The relaxed volume is 14.2% larger. In the measured cell, the relaxed fractional coordinates put every atom within 0.02 Å of its measured place."], "notes_on_the_results": {"notes": ["Relaxed BaGe₂: space group I4_1/amd, 6 atoms in the primitive cell, 31.91 Å³ per atom, 4.90 g/cm³", "Neighbours: Ba has 12 Ge (4 at 3.60 and 8 at 3.74 Å). Ge has 3 Ge (1 at 2.54 and 2 at 2.82 Å) and 6 Ba (2 at 3.60 and 4 at 3.74 Å).", "Formation energy: −0.531 eV per atom, from bcc Ba (space group Im-3m) and Ge (space group Fd-3m).", "Magnetism: no moments survive from a start with parallel spins.", "Band gap (vdW-DF2): none, so it is a metal. The density of states at the Fermi level, averaged over about 0.1 eV, is 0.49 per eV per atom."]}, "run_times": {"this_calculation": ["VASP, vdW-DF2 single point, 2 runs (6 atoms): 39 s (32 k-points, spin-polarised, light settings) and 65 s (243 k-points) on 16 vCPUs (AMD EPYC).", "The learned potential PET-OMat, finite-difference Hessian to precondition DFT's relaxation (6 atoms): 8 s on 4 vCPUs (Intel Xeon).", "VASP, vdW-DF2 relaxation (6 atoms, 100 k-points, 4 steps): 1.9 min on 16 vCPUs (Intel Xeon).", "VASP, vdW-DF2 single point with band energies (6 atoms, 243 k-points, bands at 65 k-points): 92 s on 16 vCPUs (AMD EPYC).", "Together these used 84 vCPU-minutes."]}}